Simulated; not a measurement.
{"formula": "WMo2S6", "space_group": "P3m1", "property": "second-order optical susceptibility", "method": {"name": "r²SCAN perturbation theory to third order, for the electrons at low frequency with the ions held, on the structure from r²SCAN+rVV10", "program": "The DFT code, with our own scripts for the figures over directions", "known_error": "In our tests on CdTe, ZnGeP₂, GaAs and ZnO, whose gaps in r²SCAN are under 1.5 eV, the largest entries were 1.2, 1.2, 1.35 and 3.2 times those measured with infrared light (ZnO's by Zu et al., arXiv:2304.14532), and a smaller entry was far rougher."}, "notes": ["The response has local fields but no excitons, and keeps r²SCAN's own gap, which is about 1.2 eV on its k-mesh, though a mesh can miss the band edges.", "d is half of χ⁽²⁾, in Voigt's notation with x along a and z along c. Symmetry, and Kleinman's at low frequency, gives the entries that aren't listed, and all change sign in the inverted crystal.", "A powder's d is Kurtz and Perry's root mean square over orientations, which ignores phase matching. The largest d is a size, without its sign.", "The values leave out spin–orbit coupling."], "caution": "The crystal's structure or ground state is in some doubt; see the notes after the results.", "structure": {"cell": {"a": 3.171, "c": 19.266}, "sites": [["W", "1a", 0, 0, 0], ["Mo", "1a", 0, 0, 0.3538], ["Mo", "1b", "1/3", "2/3", 0.6765], ["S", "1a", 0, 0, 0.5958], ["S", "1a", 0, 0, 0.7573], ["S", "1b", "1/3", "2/3", 0.0811], ["S", "1b", "1/3", "2/3", 0.273], ["S", "1b", "1/3", "2/3", 0.4346], ["S", "1b", "1/3", "2/3", 0.9189]], "relaxed_in": "r²SCAN+rVV10", "starting_structure": "a calculated one from the Alexandria database"}, "values": {"powder_d_pm_per_V": 4.45, "largest_d_with_pump_and_harmonic_polarised_alike_pm_per_V": 6.49, "light_polarised_for_that_d": "at θ = 83° from z and φ = 30° from x", "d_pm_per_V": {"d22": -6.35, "d31": 0.78, "d33": -0.05}, "refractive_indices_for_light_polarised": {"across c": 3.709, "along c": 2.227}, "miller_ratio_pm_per_V": 0.005}, "ground_state": {"method": "r²SCAN+rVV10", "program": "dft", "energy_above_hull_meV_per_atom": 8, "magnetic_order": "none"}, "notes_on_the_results": {"notes": ["Miller's ratio is the powder's d over the cube of the mean linear susceptibility. The run bounds its own numerical error at 0.03 pm/V in an entry of d.", "The remaining notes are on the crystal's structure and ground state.", "In a separate calculation of its elastic constants at 0 K, a strain lowered the structure's energy, so it came out mechanically unstable. These values are for it undistorted.", "At its size, the gap in r²SCAN+rVV10 is typically 20 to 40% too narrow, by our tests, and can be under half the real one."]}, "run_times": {"this_property": ["r²SCAN DFPT Raman tensors and χ⁽²⁾ with their ground state (9 atoms, 98 k-points, 507-point k-mesh for the density and further k-points of its own for the field's response): 2.5 min on 16 vCPUs (Intel Xeon)."]}}